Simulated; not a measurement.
{"formula": "Ba2CoWO6", "space_group": "Fm-3m", "property": "relaxed structure and ground state", "method": {"name": "BLYP", "program": "dft", "in_general": "The crystal is relaxed with density functional theory in a plane-wave PAW code, using BLYP, a GGA functional, with spin. DFT starts from a learned potential's guess (PET-MAD or PET-OMat) where that lies near the starting structure, and from the starting structure too where the guess goes far. A few collinear magnetic orders are tried wherever a moment survives, and the relaxation keeps the starting symmetry unless such an order lowers it. All this is at 0 K, for perfectly ordered crystals, without zero-point energy, spin–orbit coupling, a Hubbard U or long-range dispersion forces."}, "caution": "Some of these results are doubtful; see the notes after them.", "values": {"volume_Å3_per_atom": 14.13, "density_g_per_cm3": 7.21, "formation_energy_eV_per_atom": -2.415, "band_gap_eV": 0.22, "least_direct_gap_eV": 0.54, "magnetic_order": "antiferromagnetic", "net_spin_moment_μB_per_formula_unit": 0.0, "largest_atomic_spin_moment_μB": 2.51}, "structure": {"cell": {"a": 8.268}, "sites": [["Ba", "8c", 0.25, 0.25, 0.25], ["Co", "4a", 0, 0, 0], ["W", "4b", 0.5, 0.5, 0.5], ["O", "24e", 0.2628, 0, 0]], "relaxed_in": "BLYP", "starting_structure": "a measured one from the Crystallography Open Database", "before_relaxation": {"space_group": "Fm-3m", "cell": {"a": 8.108}, "sites": [["Ba", "8c", 0.25, 0.25, 0.25], ["Co", "4a", 0, 0, 0], ["W", "4b", 0.5, 0.5, 0.5], ["O", "24e", 0.2625, 0, 0]]}}, "measured": ["Measured at an unlisted temperature: a = 8.108 Å (Martínez-Lope et al., European Journal of Inorganic Chemistry, page 2463, 2002; COD 4031514). The relaxed volume is 6.0% larger. In the measured cell, the relaxed fractional coordinates put every atom within 0.01 Å of its measured place."], "notes_on_the_results": {"notes": ["Relaxed Ba₂CoWO₆: space group Fm-3m, 10 atoms in the primitive cell, 14.13 Å³ per atom, 7.21 g/cm³", "Neighbours: Ba has 12 O at 2.93 Å [BaO₁₂ cuboctahedron]. Co has 6 O at 2.17 Å [CoO₆ octahedron]. W has 6 O at 1.96 Å [WO₆ octahedron]. O has 1 W at 1.96 Å, 1 Co at 2.17 Å (W–O–Co 180°) and 4 Ba at 2.93 Å. The shortest Ba–Co distance is 3.58 Å and Ba–W 3.58 Å.", "Formation energy: −2.415 eV per atom, from bcc Ba (space group Im-3m), ferromagnetic hcp Co (space group P6_3/mmc), bcc W (space group Im-3m) and O₂ molecules.", "Magnetism: antiferromagnetic, with no net moment. Spins are opposed in half of the Co–Co pairs at 5.85 Å and in all at 8.27 Å. The spins form alternating (111) layers, 4.8 Å apart. The moments within atomic spheres, whose radii are about 0.4 of each atom's shortest bond and so grow with it, are Co ±2.51, O ±0.05 μB.", "This is the lowest state found from eight collinear starts. On the structure to which parallel spins first relaxed, rougher runs with fewer k-points give the states these energies in meV per Co, by the share of Co–Co pairs that are opposed: this order (half at 5.84 Å), −70; parallel, 0; 2/3 at 5.84 Å, +53; no moments, +775. With each relaxed and with the full k-points, this state lies 17.4 meV per Co below parallel spins.", "The starting symmetry leaves electrons in a partly filled degenerate level, which this order's lower symmetry splits. Parallel spins weren't found with the same distortion, so the small difference between the two may hold more than a coupling of the spins, and isn't counted as one.", "This order strains the crystal by up to 0.2%, which is averaged out in the structure above.", "The list is from before parallel spins gained 56 meV per Co, so its differences hold much of that gain, and aren't couplings of the spins.", "Band gap (BLYP): 0.22 eV, indirect. The least direct gap is 0.54 eV. That is in the zone of the magnetic cell, which is twice as large as the crystal's primitive cell and folds its bands."]}, "run_times": {"this_calculation": ["BLYP single point, 12 runs: from 3 s (10 atoms, 128 k-points, spin-polarised, light settings) to 15 s (20 atoms, 64 k-points, spin-polarised, light settings) on 4 vCPUs, summing to 1.7 min.", "BLYP single point, 7 runs (20 atoms, spin-polarised): from 9 s (64 k-points, light settings) to 3.8 min (392 k-points) on 16 vCPUs (AMD EPYC), summing to 7.2 min.", "BLYP relaxation (10 atoms, 7×7×7 k-mesh, spin-polarised, 6 steps): 51 s on 4 vCPUs (Intel Xeon).", "BLYP relaxation, 6 runs (spin-polarised): from 31 s (10 atoms, 320 k-points, 9 steps) to 2.1 min (20 atoms, 392 k-points, 5 steps) on 16 vCPUs (AMD EPYC), summing to 6.4 min.", "BLYP single point with band energies, 6 runs (20 atoms, 196 k-points, spin-polarised): from 23 s (bands at 26 k-points) to 2.1 min (bands at 69 k-points) on 16 vCPUs, summing to 6.7 min.", "Together these used 5.6 vCPU-hours."]}}